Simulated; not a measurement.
{"series": "Core levels of the products of the adsorption of SiH2I2 on Ru(0001)", "what_changes": "how the surface is ended", "about": "These values are gathered from the members' own records, and the series may have further members that aren't given here. A pair of members is compared in the methods that have both. The methods disagree on it if two put it in opposite orders, each by more than any stated margin, and it's otherwise too close to tell if one is within that margin. Signs are counted likewise. A percentage is null where the mean size is within the margin. Agreement between methods doesn't show that they're right.", "quantities": [{"quantity": "Si 2p3/2 binding energy from the Fermi level, in eV", "methods_and_checks": ["Plane-wave PAW DFT in VASP 6.6.1, as the difference of total energies with and without a core hole, corrected on a surface for the hole's periodic images. Each functional takes the same structure, which r²SCAN+rVV10 in our DFT code relaxed, mostly from a learned potential's proposal. Each element's binding energies are tied to one measured line, so the functionals' agreement on their size shows little, and it's their changes between members that test them. The runs have a frozen core, and on our test molecules r²SCAN's 2p shifts of Al, Si, P and S were on average 6 to 7% larger than all-electron PySCF's, by up to 0.6 eV, and some metals' were off by as large a share or more. A small shift whose initial- and final-state parts nearly cancel can be off by a larger one. A member with unlike atoms of an element gives the sort that its note names. Unless the quantity names an element, that atom can be of another element from one member to the next, as the one that binds comes first. Outside metals each face has its own zero, its vacuum level, so a change of binding energy between faces includes that of their potentials, and spectra wouldn't show it as it stands. Members can differ in their site and coverage, and their own records have the known errors."], "members": [{"member": "bare Ru(0001)", "note": "2p3/2 of Si, bonded to 3 Ru of the surface; its sort is unchecked against measurements", "r²SCAN": 98.42, "RPBE": 98.54, "PBEsol": 98.71}, {"member": "Ru(0001), with a quarter layer of O in hcp hollows (2×2)", "note": "2p3/2 of Si in HISi, bonded to H and I, and to O and Ru of the surface; its sort is unchecked against measurements", "r²SCAN": 100.03, "RPBE": 100.05, "PBEsol": 100.09}], "agreement": {"margin": 0.1, "all methods": {"on_each_member's_sign": {"agree": 2, "disagree": 0}, "on_each_pair's_order": {"agree": 1, "disagree": 0}}, "RPBE against r²SCAN": {"on_each_member's_sign": {"agree": 2, "disagree": 0}, "on_each_pair's_order": {"agree": 1, "disagree": 0}, "mean_difference": 0.07, "mean_absolute_difference_as_percent_of_the_mean_size": 0.1, "mean_absolute_difference_in_changes_between_members_as_percent_of_their_mean_size": 6.2}, "PBEsol against r²SCAN": {"on_each_member's_sign": {"agree": 2, "disagree": 0}, "on_each_pair's_order": {"agree": 1, "disagree": 0}, "mean_difference": 0.175, "mean_absolute_difference_as_percent_of_the_mean_size": 0.2, "mean_absolute_difference_in_changes_between_members_as_percent_of_their_mean_size": 14.3}}}, {"quantity": "shift from free SiH2I2's Si bonded to 2 H and 2 I, in eV", "methods_and_checks": ["Plane-wave PAW DFT in VASP 6.6.1, as the difference of total energies with and without a core hole, corrected on a surface for the hole's periodic images. Each functional takes the same structure, which r²SCAN+rVV10 in our DFT code relaxed, mostly from a learned potential's proposal. Each element's binding energies are tied to one measured line, so the functionals' agreement on their size shows little, and it's their changes between members that test them. The runs have a frozen core, and on our test molecules r²SCAN's 2p shifts of Al, Si, P and S were on average 6 to 7% larger than all-electron PySCF's, by up to 0.6 eV, and some metals' were off by as large a share or more. A small shift whose initial- and final-state parts nearly cancel can be off by a larger one. A member with unlike atoms of an element gives the sort that its note names. Unless the quantity names an element, that atom can be of another element from one member to the next, as the one that binds comes first. Outside metals each face has its own zero, its vacuum level, so a change of binding energy between faces includes that of their potentials, and spectra wouldn't show it as it stands. Members can differ in their site and coverage, and their own records have the known errors."], "members": [{"member": "bare Ru(0001)", "note": "2p3/2 of Si, bonded to 3 Ru of the surface; counted from free SiH2I2's Si bonded to 2 H and 2 I; its sort is unchecked against measurements", "r²SCAN": -4.55, "RPBE": -4.44, "PBEsol": -4.08}, {"member": "Ru(0001), with a quarter layer of O in hcp hollows (2×2)", "note": "2p3/2 of Si in HISi, bonded to H and I, and to O and Ru of the surface; counted from free SiH2I2's Si bonded to 2 H and 2 I; its sort is unchecked against measurements", "r²SCAN": -2.79, "RPBE": -2.77, "PBEsol": -2.57}], "agreement": {"margin": 0.1, "all methods": {"on_each_member's_sign": {"agree": 2, "disagree": 0}, "on_each_pair's_order": {"agree": 1, "disagree": 0}}, "RPBE against r²SCAN": {"on_each_member's_sign": {"agree": 2, "disagree": 0}, "on_each_pair's_order": {"agree": 1, "disagree": 0}, "mean_difference": 0.065, "mean_absolute_difference_as_percent_of_the_mean_size": 1.8, "mean_absolute_difference_in_changes_between_members_as_percent_of_their_mean_size": 5.1}, "PBEsol against r²SCAN": {"on_each_member's_sign": {"agree": 2, "disagree": 0}, "on_each_pair's_order": {"agree": 1, "disagree": 0}, "mean_difference": 0.345, "mean_absolute_difference_as_percent_of_the_mean_size": 9.4, "mean_absolute_difference_in_changes_between_members_as_percent_of_their_mean_size": 14.2}}}, {"quantity": "I 3d5/2 binding energy from the Fermi level, in eV", "methods_and_checks": ["Plane-wave PAW DFT in VASP 6.6.1, as the difference of total energies with and without a core hole, corrected on a surface for the hole's periodic images. Each functional takes the same structure, which r²SCAN+rVV10 in our DFT code relaxed, mostly from a learned potential's proposal. Each element's binding energies are tied to one measured line, so the functionals' agreement on their size shows little, and it's their changes between members that test them. The runs have a frozen core, and on our test molecules r²SCAN's 2p shifts of Al, Si, P and S were on average 6 to 7% larger than all-electron PySCF's, by up to 0.6 eV, and some metals' were off by as large a share or more. A small shift whose initial- and final-state parts nearly cancel can be off by a larger one. A member with unlike atoms of an element gives the sort that its note names. Unless the quantity names an element, that atom can be of another element from one member to the next, as the one that binds comes first. Outside metals each face has its own zero, its vacuum level, so a change of binding energy between faces includes that of their potentials, and spectra wouldn't show it as it stands. Members can differ in their site and coverage, and their own records have the known errors."], "members": [{"member": "bare Ru(0001)", "note": "3d5/2 of I, bonded to 3 Ru of the surface; its sort is unchecked against measurements", "r²SCAN": 619.89, "RPBE": 619.96, "PBEsol": 619.95}, {"member": "Ru(0001), with a quarter layer of O in hcp hollows (2×2)", "note": "3d5/2 of I, bonded to 3 Ru of the surface; its sort is unchecked against measurements", "r²SCAN": 619.67, "RPBE": 619.76, "PBEsol": 619.78}], "agreement": {"margin": 0.1, "all methods": {"on_each_member's_sign": {"agree": 2, "disagree": 0}, "on_each_pair's_order": {"agree": 1, "disagree": 0}}, "RPBE against r²SCAN": {"on_each_member's_sign": {"agree": 2, "disagree": 0}, "on_each_pair's_order": {"agree": 1, "disagree": 0}, "mean_difference": 0.08, "mean_absolute_difference_as_percent_of_the_mean_size": 0.0, "mean_absolute_difference_in_changes_between_members_as_percent_of_their_mean_size": 9.1}, "PBEsol against r²SCAN": {"on_each_member's_sign": {"agree": 2, "disagree": 0}, "on_each_pair's_order": {"agree": 1, "disagree": 0}, "mean_difference": 0.085, "mean_absolute_difference_as_percent_of_the_mean_size": 0.0, "mean_absolute_difference_in_changes_between_members_as_percent_of_their_mean_size": 22.7}}}, {"quantity": "shift from free SiH2I2's I bonded to Si, in eV", "methods_and_checks": ["Plane-wave PAW DFT in VASP 6.6.1, as the difference of total energies with and without a core hole, corrected on a surface for the hole's periodic images. Each functional takes the same structure, which r²SCAN+rVV10 in our DFT code relaxed, mostly from a learned potential's proposal. Each element's binding energies are tied to one measured line, so the functionals' agreement on their size shows little, and it's their changes between members that test them. The runs have a frozen core, and on our test molecules r²SCAN's 2p shifts of Al, Si, P and S were on average 6 to 7% larger than all-electron PySCF's, by up to 0.6 eV, and some metals' were off by as large a share or more. A small shift whose initial- and final-state parts nearly cancel can be off by a larger one. A member with unlike atoms of an element gives the sort that its note names. Unless the quantity names an element, that atom can be of another element from one member to the next, as the one that binds comes first. Outside metals each face has its own zero, its vacuum level, so a change of binding energy between faces includes that of their potentials, and spectra wouldn't show it as it stands. Members can differ in their site and coverage, and their own records have the known errors."], "members": [{"member": "bare Ru(0001)", "note": "3d5/2 of I, bonded to 3 Ru of the surface; counted from free SiH2I2's I bonded to Si; its sort is unchecked against measurements", "r²SCAN": -1.7, "RPBE": -1.77, "PBEsol": -1.52}, {"member": "Ru(0001), with a quarter layer of O in hcp hollows (2×2)", "note": "3d5/2 of I, bonded to 3 Ru of the surface; counted from free SiH2I2's I bonded to Si; its sort is unchecked against measurements", "r²SCAN": -1.76, "RPBE": -1.81, "PBEsol": -1.56}], "agreement": {"margin": 0.1, "all methods": {"on_each_member's_sign": {"agree": 2, "disagree": 0}, "on_each_pair's_order": {"agree": 0, "disagree": 0, "too_close_to_tell": 1}}, "RPBE against r²SCAN": {"on_each_member's_sign": {"agree": 2, "disagree": 0}, "on_each_pair's_order": {"agree": 0, "disagree": 0, "too_close_to_tell": 1}, "mean_difference": -0.06, "mean_absolute_difference_as_percent_of_the_mean_size": 3.5, "mean_absolute_difference_in_changes_between_members_as_percent_of_their_mean_size": null}, "PBEsol against r²SCAN": {"on_each_member's_sign": {"agree": 2, "disagree": 0}, "on_each_pair's_order": {"agree": 0, "disagree": 0, "too_close_to_tell": 1}, "mean_difference": 0.19, "mean_absolute_difference_as_percent_of_the_mean_size": 11.0, "mean_absolute_difference_in_changes_between_members_as_percent_of_their_mean_size": null}}}, {"quantity": "shift from the substrate's own line, of a surface atom that the species has changed, in eV", "methods_and_checks": ["Plane-wave PAW DFT in VASP 6.6.1, as the difference of total energies with and without a core hole, corrected on a surface for the hole's periodic images. Each functional takes the same structure, which r²SCAN+rVV10 in our DFT code relaxed, mostly from a learned potential's proposal. Each element's binding energies are tied to one measured line, so the functionals' agreement on their size shows little, and it's their changes between members that test them. The runs have a frozen core, and on our test molecules r²SCAN's 2p shifts of Al, Si, P and S were on average 6 to 7% larger than all-electron PySCF's, by up to 0.6 eV, and some metals' were off by as large a share or more. A small shift whose initial- and final-state parts nearly cancel can be off by a larger one. A member with unlike atoms of an element gives the sort that its note names. Unless the quantity names an element, that atom can be of another element from one member to the next, as the one that binds comes first. Outside metals each face has its own zero, its vacuum level, so a change of binding energy between faces includes that of their potentials, and spectra wouldn't show it as it stands. Members can differ in their site and coverage, and their own records have the known errors."], "members": [{"member": "bare Ru(0001)", "note": "3d5/2 of surface Ru bonded to H and 9 Ru, and to Si of the species; its sort is unchecked against measurements", "r²SCAN": -0.3, "RPBE": -0.3, "PBEsol": -0.32}, {"member": "Ru(0001), with a quarter layer of O in hcp hollows (2×2)", "note": "3d5/2 of surface Ru bonded to H and 9 Ru, and to Si of the species; its sort is unchecked against measurements", "r²SCAN": -0.28, "RPBE": -0.27, "PBEsol": -0.29}], "agreement": {"margin": 0.1, "all methods": {"on_each_member's_sign": {"agree": 2, "disagree": 0}, "on_each_pair's_order": {"agree": 0, "disagree": 0, "too_close_to_tell": 1}}, "RPBE against r²SCAN": {"on_each_member's_sign": {"agree": 2, "disagree": 0}, "on_each_pair's_order": {"agree": 0, "disagree": 0, "too_close_to_tell": 1}, "mean_difference": 0.005, "mean_absolute_difference_as_percent_of_the_mean_size": 1.7, "mean_absolute_difference_in_changes_between_members_as_percent_of_their_mean_size": null}, "PBEsol against r²SCAN": {"on_each_member's_sign": {"agree": 2, "disagree": 0}, "on_each_pair's_order": {"agree": 0, "disagree": 0, "too_close_to_tell": 1}, "mean_difference": -0.015, "mean_absolute_difference_as_percent_of_the_mean_size": 5.2, "mean_absolute_difference_in_changes_between_members_as_percent_of_their_mean_size": null}}}]}